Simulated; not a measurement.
{"formula": "Rb2CaHfTe4", "space_group": "P2/m", "property": "band gap", "method": {"name": "HSE06, without phonons or spin–orbit coupling, but for the values that name the coupling", "program": "dft", "known_error": "In our tests on 150 semiconductors to which it gave 1 to 4 eV, HSE06 missed the measured gap by 0.3 eV on average, and was up to about 1 eV too narrow in ionic ones."}, "notes": ["The change that spin–orbit coupling makes to the gap is from HSE06 made self-consistent with it.", "In our tests on 16 gaps under 4 eV, HSE06 with the coupling was 0.2 eV narrower than measured on average, and it can be 1 eV narrower in an ionic crystal."], "values": {"band_gap_eV": 1.0, "gap_type": "direct", "valence_top_at": "Γ", "conduction_bottom_at": "Γ", "least_direct_gap_eV": 1.0, "band_gap_with_spin_orbit_eV": 0.78, "least_direct_gap_with_spin_orbit_eV": 0.78}, "structure": {"cell": {"a": 7.744, "b": 4.369, "c": 8.734, "beta": 106.26}, "sites": [["Rb", "1a", 0, 0, 0], ["Rb", "1e", 0.5, 0.5, 0], ["Ca", "1f", 0, 0.5, 0.5], ["Hf", "1g", 0.5, 0, 0.5], ["Te", "2m", 0.2568, 0, 0.6982], ["Te", "2n", 0.2879, 0.5, 0.3069]], "relaxed_in": "r²SCAN+rVV10", "starting_structure": "a calculated one from the Alexandria database"}, "ground_state": {"method": "r²SCAN+rVV10", "program": "dft", "energy_above_hull_meV_per_atom": 19, "band_gap_eV": 0.63, "band_gap_with_spin_orbit_eV": 0.45, "magnetic_order": "none"}, "run_times": {"this_property": ["HSE06 single point with band energies (8 atoms, 48 k-points, bands at 3 k-points): 19 s on 16 vCPUs (Intel Xeon).", "HSE06 single point (8 atoms, 18 k-points): 14 s on 16 vCPUs (Intel Xeon).", "HSE06+SOC single point (8 atoms, 18 k-points): 74 s on 16 vCPUs (Intel Xeon).", "Together these used 29 vCPU-minutes."]}}